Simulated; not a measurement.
{"material": "amorphous SiO₂/largely crystalline HfO₂ with an oxide layer of Hg", "family": "dipole layers between amorphous silica and largely crystalline hafnia", "design": {"dopant": "Hg", "codopant": null, "share": 50}, "added_cations_1e14_per_cm2": {"Hg": 7.26}, "method": "Learned potentials made this structure. NEP89 quenched the two films, and PET-MAD relaxed them, and then, with every mass set to 25 u, melted the middle of the stack at 5000 K, held it at 3200 K for 4.5 ps, cooled it to 1400 K in 9 ps and then to 100 K, and relaxed it. r²SCAN at 500 eV (PAW, Γ point, dipole correction) then relaxed it for up to 12 steps, towards 0.12 eV/Å. Atoms tagged 0 stayed where the potentials put them, and those tagged 2 moved as one body. The undoped stacks' and crystalline oxides' values were calculated beforehand in the DFT code, with the same PAW files. A threshold shift is the vacuum step of a blank, which is the same stack with a layer of HfO₂, less this stack's.", "check_against_measurements": "This method missed its check: for six elements, differences between mean shifts were 0.32 V off, where 0.25 was allowed and predicting no change gives 0.44. That supports a large change's direction, and not its size. The other quantities are unchecked. No measured shift was compared for Hg.", "limits": "There is no silicon channel, gate metal or fixed charge, and the layer was put at the interface by hand. The potentials have no explicit long-range electrostatics. PET-MAD's energies favour large dipoles more than r²SCAN's do, so it probably exaggerates differences between layers. The slab's free faces can set its gap. The melt's height is fixed by an assumed volume for each oxide, which the added thickness mostly repeats.", "note": "This is one small glass. Its step scatters from glass to glass by 0.6 to 1.2 V, depending on the layer, so only the mean of many is a prediction. A state's shares are as the DFT code divides it among the atoms, and another division would give other shares.", "zero_of_the_shifts": "The blank only adds HfO₂ to HfO₂, which should shift nothing, yet its vacuum step lies 0.26 ± 0.05 V from that of the stack with no layer, for an unknown cause. So the zero of these shifts is unsure by about that much, and those from the blank were mostly more negative than the measured ones.", "r2SCAN": {"vacuum_step_hafnia_less_silica_eV": -1.566, "slab_gap_eV": 2.284, "highest_filled_state_shares": {"O": 0.84, "Si": 0.02, "Hf": 0.0, "Hg": 0.15}, "lowest_empty_state_shares": {"O": 0.49, "Si": 0.01, "Hf": 0.06, "Hg": 0.44}, "threshold_shift_V": 0.104, "largest_force_left_eV_per_angstrom": 0.102, "dopants": {"Hg": {"effective_coordination_number": 2.59, "oxygen_bond_angstrom": 2.103, "share_of_its_oxygens_on_Si": 0.28, "share_of_its_oxygens_on_Hf": 0.72}}, "Si_O_Si_bridges": 44, "oxygens_on_one_Si": 8, "O_O_bonds": 0}, "structure_from_the_learned_potentials": {"cell_angstrom": [10.5, 10.5, 29.0], "elements": "O Si O O O O O O O O O O O Si Si Si O O Si Si O O O O Si Si O Si Si O Si O Si O O O O Si O Si Si O O O Si O O O O O Si O O O O O O O Si O Si O Si O O Si Si Si Si O O O Hf O O Hf Hf O O O O O O O O O O O O Hf O O O Hf O Hf O O O O O O Hf O Hf O O Hf Hf Hf O O Hf O O O Hf Hf O O O O Hf O Hf Hf O Hf O Hf O Hf O O Hf Hf O O O Hf O O O Hf Hg Hg Hg O O Hg O O Hg O Hg O Hg O Hg O", "tags": "0110011100010000110011011111000110010011100000101001011000011110001100111112112222211121222111121121222111221121222211221121212211222112221112121111111111111111", "positions_angstrom": [[9.02, 7.674, 6.108], [7.724, 7.986, 12.426], [3.278, 7.848, 10.69], [6.569, 7.898, 8.717], [5.704, 0.952, 7.759], [6.705, 9.251, 12.552], [6.802, 6.821, 13.16], [2.752, 1.772, 9.626], [7.184, 9.766, 6.17], [5.627, 4.313, 5.541], [6.888, 3.154, 7.426], [1.524, 3.7, 10.868], [9.786, 10.264, 6.067], [10.114, 6.482, 6.446], [3.222, 9.884, 6.388], [6.782, 3.162, 5.798], [4.523, 2.597, 16.021], [2.316, 9.275, 12.686], [4.653, 4.762, 6.807], [9.652, 3.538, 6.082], [5.77, 5.803, 10.428], [1.014, 6.371, 10.622], [3.261, 10.345, 7.94], [5.973, 2.728, 9.765], [5.256, 6.6, 13.676], [2.438, 6.705, 9.938], [1.885, 9.92, 10.235], [1.149, 5.518, 14.08], [9.175, 4.836, 8.704], [6.327, 1.685, 5.307], [5.993, 0.391, 6.235], [6.93, 10.161, 10.133], [3.025, 9.34, 11.239], [0.166, 2.249, 5.94], [3.303, 5.57, 6.383], [8.929, 1.682, 12.209], [5.41, 5.811, 7.773], [2.508, 6.942, 6.8], [4.461, 10.078, 11.182], [4.537, 4.999, 11.143], [7.674, 8.851, 9.465], [2.224, 7.022, 8.392], [3.272, 8.268, 6.307], [9.987, 6.098, 8.038], [8.67, 9.215, 6.598], [1.891, 0.118, 5.766], [1.935, 6.919, 13.817], [4.352, 3.371, 7.644], [6.162, 1.214, 12.354], [10.084, 5.055, 5.635], [0.534, 0.724, 6.47], [9.715, 4.513, 10.217], [1.067, 7.062, 6.088], [2.384, 1.669, 12.276], [4.623, 5.455, 12.708], [8.748, 9.251, 8.22], [8.274, 3.358, 5.226], [9.363, 3.619, 7.665], [5.638, 2.512, 8.232], [4.145, 3.425, 11.312], [6.024, 10.321, 11.529], [4.385, 7.945, 13.442], [0.512, 4.918, 11.138], [4.597, 10.316, 5.667], [0.81, 0.624, 8.099], [6.348, 6.304, 8.973], [2.763, 2.636, 11.023], [2.845, 8.259, 13.833], [2.168, 0.381, 8.989], [7.698, 5.417, 8.968], [8.119, 7.953, 10.797], [3.345, 5.412, 10.128], [9.711, 4.415, 16.48], [0.253, 9.727, 16.502], [4.17, 10.307, 17.91], [1.959, 0.757, 23.341], [1.965, 7.996, 19.536], [10.412, 8.47, 20.149], [3.708, 7.156, 23.773], [3.708, 9.963, 23.714], [7.207, 9.965, 23.721], [7.21, 1.906, 23.772], [3.709, 4.713, 23.719], [9.624, 1.003, 18.824], [3.82, 5.833, 19.418], [7.208, 8.879, 20.195], [8.949, 4.76, 21.765], [1.648, 9.928, 18.899], [8.957, 7.481, 21.958], [8.958, 0.759, 23.344], [5.457, 10.008, 21.76], [5.58, 7.802, 17.89], [0.294, 5.063, 12.744], [2.296, 3.236, 16.127], [1.85, 1.291, 16.651], [1.959, 6.008, 23.346], [7.282, 6.262, 20.016], [2.817, 9.032, 15.226], [8.948, 10.008, 21.76], [7.171, 3.42, 20.042], [7.206, 4.716, 23.727], [5.458, 4.76, 21.764], [5.46, 0.758, 23.345], [8.849, 7.952, 18.286], [5.438, 9.292, 19.15], [3.772, 8.611, 20.16], [3.708, 1.904, 23.771], [0.209, 3.344, 22.246], [10.08, 1.257, 16.653], [2.038, 4.522, 19.271], [1.956, 4.755, 21.763], [0.889, 6.209, 19.528], [3.71, 8.593, 22.243], [1.959, 2.229, 21.954], [5.459, 7.481, 21.96], [1.956, 10.004, 21.758], [4.205, 6.345, 17.271], [9.245, 6.577, 19.744], [0.206, 9.963, 23.711], [0.209, 7.156, 23.771], [6.953, 0.084, 18.418], [8.644, 0.597, 15.498], [0.209, 8.593, 22.242], [0.922, 3.733, 17.672], [7.209, 3.349, 22.248], [8.805, 9.728, 19.386], [7.21, 7.157, 23.774], [3.709, 3.344, 22.245], [0.302, 3.408, 20.147], [9.024, 3.025, 19.274], [0.21, 1.904, 23.77], [8.957, 6.01, 23.349], [5.461, 2.231, 21.96], [2.653, 7.752, 17.672], [2.392, 9.846, 16.952], [5.46, 6.009, 23.349], [8.959, 2.232, 21.957], [0.207, 4.714, 23.717], [7.891, 5.039, 15.705], [5.837, 5.058, 19.719], [3.388, 3.097, 19.983], [1.958, 7.478, 21.956], [9.179, 4.99, 18.475], [7.208, 8.598, 22.246], [6.142, 3.897, 15.682], [7.428, 1.012, 13.957], [9.878, 8.812, 14.907], [3.046, 4.701, 17.303], [5.042, 6.244, 15.279], [7.448, 6.796, 16.941], [5.785, 5.102, 17.751], [2.203, 4.354, 14.503], [7.704, 2.39, 10.74], [0.11, 2.858, 15.49], [5.85, 1.35, 17.141], [8.717, 2.749, 17.304], [0.386, 1.621, 12.304], [0.14, 5.761, 15.331], [2.494, 1.193, 19.657], [9.123, 8.117, 13.195]]}, "structure_after_r2SCAN": {"cell_angstrom": [10.5, 10.5, 29.0], "elements": "O Si O O O O O O O O O O O Si Si Si O O Si Si O O O O Si Si O Si Si O Si O Si O O O O Si O Si Si O O O Si O O O O O Si O O O O O O O Si O Si O Si O O Si Si Si Si O O O Hf O O Hf Hf O O O O O O O O O O O O Hf O O O Hf O Hf O O O O O O Hf O Hf O O Hf Hf Hf O O Hf O O O Hf Hf O O O O Hf O Hf Hf O Hf O Hf O Hf O O Hf Hf O O O Hf O O O Hf Hg Hg Hg O O Hg O O Hg O Hg O Hg O Hg O", "tags": "0110011100010000110011011111000110010011100000101001011000011110001100111112112222211121222111121121222111221121222211221121212211222112221112121111111111111111", "positions_angstrom": [[9.02, 7.674, 6.108], [7.736, 7.903, 12.348], [3.301, 7.772, 10.66], [6.569, 7.898, 8.717], [5.704, 0.952, 7.759], [6.725, 9.177, 12.506], [6.812, 6.722, 13.035], [2.741, 1.755, 9.637], [7.184, 9.766, 6.17], [5.627, 4.313, 5.541], [6.888, 3.154, 7.426], [1.516, 3.653, 10.915], [9.786, 10.264, 6.067], [10.114, 6.482, 6.446], [3.222, 9.884, 6.388], [6.782, 3.162, 5.798], [4.468, 2.386, 15.775], [2.311, 9.196, 12.621], [4.653, 4.762, 6.807], [9.652, 3.538, 6.082], [5.758, 5.781, 10.41], [1.051, 6.307, 10.615], [3.261, 10.345, 7.94], [5.984, 2.751, 9.762], [5.27, 6.508, 13.54], [2.462, 6.632, 9.91], [1.89, 9.872, 10.197], [1.126, 5.433, 13.985], [9.175, 4.836, 8.704], [6.327, 1.685, 5.307], [5.993, 0.391, 6.235], [6.938, 10.146, 10.121], [3.028, 9.27, 11.179], [0.166, 2.249, 5.94], [3.303, 5.57, 6.383], [8.903, 1.658, 12.18], [5.41, 5.811, 7.773], [2.508, 6.942, 6.8], [4.46, 10.016, 11.127], [4.541, 4.908, 11.07], [7.683, 8.846, 9.441], [2.224, 7.022, 8.392], [3.272, 8.268, 6.307], [9.987, 6.098, 8.038], [8.67, 9.215, 6.598], [1.891, 0.118, 5.766], [1.935, 6.82, 13.717], [4.352, 3.371, 7.644], [6.116, 1.137, 12.343], [10.084, 5.055, 5.635], [0.534, 0.724, 6.47], [9.717, 4.472, 10.194], [1.067, 7.062, 6.088], [2.368, 1.599, 12.283], [4.622, 5.334, 12.637], [8.748, 9.251, 8.22], [8.274, 3.358, 5.226], [9.363, 3.619, 7.665], [5.638, 2.512, 8.232], [4.141, 3.342, 11.29], [6.016, 10.253, 11.502], [4.399, 7.839, 13.261], [0.495, 4.874, 11.117], [4.597, 10.316, 5.667], [0.81, 0.624, 8.099], [6.348, 6.304, 8.973], [2.744, 2.582, 11.045], [2.873, 8.137, 13.705], [2.168, 0.381, 8.989], [7.698, 5.417, 8.968], [8.156, 7.928, 10.737], [3.356, 5.319, 10.043], [9.636, 4.202, 16.222], [0.236, 9.524, 16.411], [4.125, 10.151, 17.762], [1.859, 0.485, 23.05], [1.852, 7.763, 19.28], [10.29, 8.227, 19.842], [3.608, 6.884, 23.482], [3.608, 9.69, 23.423], [7.106, 9.692, 23.43], [7.109, 1.634, 23.481], [3.608, 4.441, 23.428], [9.558, 0.789, 18.582], [3.726, 5.61, 19.162], [7.155, 8.602, 19.905], [8.848, 4.488, 21.474], [1.589, 9.719, 18.703], [8.857, 7.209, 21.667], [8.857, 0.487, 23.053], [5.356, 9.736, 21.469], [5.475, 7.586, 17.691], [0.187, 5.036, 12.698], [2.247, 3.04, 15.856], [1.828, 1.083, 16.387], [1.858, 5.735, 23.055], [7.177, 5.989, 19.717], [2.925, 8.866, 15.11], [8.847, 9.736, 21.469], [7.065, 3.154, 19.75], [7.106, 4.443, 23.436], [5.357, 4.487, 21.474], [5.359, 0.486, 23.054], [8.738, 7.704, 17.958], [5.36, 9.057, 18.968], [3.675, 8.344, 19.888], [3.608, 1.632, 23.48], [0.109, 3.072, 21.955], [10.112, 1.093, 16.46], [1.925, 4.281, 19.015], [1.856, 4.483, 21.472], [0.784, 5.967, 19.246], [3.61, 8.321, 21.952], [1.859, 1.957, 21.663], [5.358, 7.208, 21.669], [1.855, 9.732, 21.468], [4.097, 6.154, 17.059], [9.133, 6.355, 19.448], [0.106, 9.691, 23.42], [0.109, 6.884, 23.48], [6.879, -0.141, 18.174], [8.703, 0.355, 15.314], [0.109, 8.32, 21.951], [0.84, 3.401, 17.427], [7.108, 3.077, 21.958], [8.708, 9.5, 19.052], [7.11, 6.885, 23.483], [3.609, 3.072, 21.954], [0.209, 3.168, 19.873], [8.932, 2.798, 19.007], [0.11, 1.632, 23.48], [8.857, 5.738, 23.058], [5.36, 1.959, 21.669], [2.536, 7.541, 17.429], [2.374, 9.668, 16.791], [5.359, 5.736, 23.059], [8.858, 1.96, 21.667], [0.107, 4.442, 23.426], [7.82, 4.79, 15.428], [5.725, 4.784, 19.433], [3.315, 2.885, 19.728], [1.858, 7.206, 21.665], [9.102, 4.757, 18.194], [7.108, 8.326, 21.955], [6.074, 3.669, 15.407], [7.416, 0.893, 13.9], [9.874, 8.603, 14.843], [2.91, 4.516, 17.051], [5.047, 6.159, 15.128], [7.322, 6.562, 16.65], [5.668, 4.858, 17.472], [2.183, 4.245, 14.29], [7.688, 2.352, 10.732], [0.092, 2.679, 15.203], [5.774, 1.132, 16.908], [8.668, 2.522, 17.031], [0.36, 1.556, 12.295], [0.154, 5.639, 15.269], [2.435, 0.986, 19.409], [9.128, 7.966, 13.126]]}, "run_times": ["melt and quench of 2 cells with the learned potential PET-MAD, 64 runs (160 atoms): 2,447 to 7,797 s each on 4 vCPUs (AMD EPYC, Intel Xeon).", "r²SCAN relaxation, 121 runs (160 atoms): 114 to 1,939 s each on 16 vCPUs (AMD EPYC, Intel Xeon).", "HSE06 single point, 3 runs (160 atoms): 553 to 1,151 s each on 16 vCPUs (AMD EPYC, Intel Xeon)."]}